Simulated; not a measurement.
{"formula": "ZrNbRh6", "space_group": "P6_3/mmc", "property": "orbital make-up of the electronic states", "method": {"name": "r²SCAN, with Löwdin's projections of the states", "program": "our DFT code", "known_error": "In our tests on 61 crystals, our DFT code and VASP agreed within 0.05 eV on a centre and 1 point on a share nine times in ten, but another choice of orbitals often changes a share by 10 to 60% of itself, and typically moves a centre by 0.1 eV, or by 0.3 for an early metal's d and 0.7 for a metal's p."}, "notes": ["Our DFT code projects the states on free atoms' orbitals, made orthogonal by Löwdin's method, and our own script averages over energy, so counts and shares are approximate.", "A shell's centre is the mean energy of the middle 80% of its filled states, over all its element's atoms, and its marks are the means around their 10% and 90% points. Its count includes its share of the bonds, so a formally empty shell has one too.", "Energies are from the Fermi level, and states are counted down to −12 eV, or −17 for Zr 4d and Nb 4d. A shell may have gaps between its marks, so its centre is a mean and needn't be a level. Weight in a distant band can pull a mark far out, and the centre too.", "Densities of states are of both spins, and are converged to about 5%, except beside narrow peaks and in dips. Those at the Fermi level are averaged over about 0.1 eV, so beside a steep edge they take in its tail.", "The rest of the states lies in shells that aren't named, such as most elements' outer s, or in no orbital, as between the atoms. Most metals' empty p shells aren't projected on, so their neighbours' counts and shares take in part of that weight."], "values": {"filled_shells": {"Zr 4d": {"electrons_per_atom": 2.9, "centre_eV": -3.03, "lower_mark_eV": -5.1, "upper_mark_eV": -0.6}, "Nb 4d": {"electrons_per_atom": 4.0, "centre_eV": -2.77, "lower_mark_eV": -5.1, "upper_mark_eV": -0.5}, "Rh 4d": {"electrons_per_atom": 8.2, "centre_eV": -2.81, "lower_mark_eV": -4.8, "upper_mark_eV": -0.8}}, "states_at_the_fermi_level_per_eV_per_atom": 0.71, "mean_states_per_eV_per_atom_in_ranges_from_the_fermi_level": {"−1.5 to 0 eV": 1.17, "−0.3 to 0 eV": 0.78, "0 to 0.3 eV": 0.69, "0 to 1.5 eV": 0.53}, "shares_at_the_fermi_level_percent": {"Rh 4d": 72, "Nb 4d": 7, "Zr 4d": 7, "the rest": 14}, "states_at_the_fermi_level_per_eV_per_atom_of_its_element": {"Zr 4d": 0.38, "Nb 4d": 0.41, "Rh 4d": 0.69}}, "structure": {"cell": {"a": 5.526, "c": 8.951}, "sites": [["Zr", "2c", "1/3", "2/3", 0.25], ["Nb", "2a", 0, 0, 0], ["Rh", "6g", 0.5, 0, 0], ["Rh", "6h", 0.8304, 0.6608, 0.25]], "relaxed_in": "r²SCAN", "starting_structure": "a calculated one, made by putting other elements into a structure from the Materials Project or the Crystallography Open Database and relaxing it with the learned potential PET-OMat"}, "ground_state": {"method": "r²SCAN", "program": "our DFT code", "energy_above_hull_meV_per_atom": 13, "magnetic_order": "none"}, "notes_on_the_results": {"notes": ["Within 1.5 eV of the Fermi level the density of states, per eV and atom and averaged over about 0.1 eV, is highest (1.54) at −1.30 eV. Within 1.5 eV of the Fermi level it is lowest (0.099) at +1.05 eV."]}, "run_times": {"this_property": ["Our DFT code, r²SCAN single point with density of states (16 atoms, 256 k-points, 1,568-point k-mesh for the density of states): 18 s on 16 vCPUs (AMD EPYC)."]}}